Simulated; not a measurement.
{"formula": "Mg3Au2Pb", "space_group": "P4/mmm", "property": "band gap", "method": {"name": "HSE06, without phonons or spin–orbit coupling", "program": "our DFT code", "known_error": "In our tests HSE06 closed several narrow gaps, of up to 0.3 eV, and an optical one of 0.75 eV. A zero can also be false where the real crystal has a lower symmetry."}, "structure": {"cell": {"a": 3.312, "c": 11.064}, "sites": [["Mg", "1a", 0, 0, 0], ["Mg", "2g", 0, 0, 0.2879], ["Au", "2h", 0.5, 0.5, 0.145], ["Pb", "1d", 0.5, 0.5, 0.5]], "relaxed_in": "r²SCAN", "starting_structure": "a calculated one, made by putting other elements into a structure from the Materials Project or the Crystallography Open Database and relaxing it with the learned potential PET-OMat"}, "values": {"band_gap_eV": 0.0, "band_gap_with_spin_orbit_eV": null}, "ground_state": {"method": "r²SCAN", "program": "our DFT code", "energy_above_hull_meV_per_atom": 29, "band_gap_eV": 0.0, "band_gap_with_spin_orbit_eV": 0.0, "magnetic_order": "none"}, "repeats": [{"of": "relaxation and ground state", "report": ["Where the record gives no value, any figure that this repeat has for it isn't a value either.", "VASP relaxed Mg₃Au₂Pb again in r²SCAN, from our DFT code's structure but with its own starting spins, with VASP's own PAW files and energies of the elements. Our DFT code's values are in brackets.", "It has space group P4/mmm, with a = 3.301 Å (3.312 Å), c = 11.104 Å (11.064 Å), and no atom shifted by more than 0.012 Å within the cell.", "Formation energy: −0.438 eV per atom (−0.434).", "Volume: 20.17 Å³ per atom (20.22).", "Gap in HSE06: 0.00 eV (0.00).", "Gap in r²SCAN: 0.00 eV (0.00)."], "run_times": {"this_calculation": ["The learned potential PET-OMat, finite-difference Hessian to precondition DFT's relaxation, 3 runs (6 atoms): 9 to 11 s each on 4 vCPUs (AMD EPYC), summing to 31 s.", "Our DFT code, HSE06 single point with band energies (6 atoms, 18 k-points, bands at 3 k-points): 9 s on 16 vCPUs (Intel Xeon)."]}}], "notes_on_the_results": {"notes": ["HSE06 with spin–orbit coupling wasn't run, since so plain a metal would have no gap with it either."]}, "run_times": {"this_property": ["Our DFT code, HSE06 single point with band energies (6 atoms, 128 k-points, bands at 4 k-points): 17 s on 16 vCPUs (Intel Xeon)."]}}